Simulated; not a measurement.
{"formula": "Tl2Te3", "space_group": "Cc", "property": "relaxed structure and formation energy", "method": {"name": "r²SCAN+rVV10", "program": "our DFT code", "known_error": "On compounds with a large volume per atom in our tests, it missed measured formation enthalpies by 0.06 eV per atom and volumes by 1.7% on average. Its competing phases and elements may have used any of our builds. Put on one zero, their energies agreed within 0.13 meV per atom in nine of ten, but about one magnetic run in fifty ended in another state."}, "notes": ["The values with spin–orbit coupling rest on a further run, with no atom moved. All the others leave it out. In our tests on six compounds, our DFT code and VASP differed by 0.01 eV per atom on average in the coupling's effect on the formation energy.", "The hull is built from a list of measured and predicted phases of these elements, in the same method. Most of those were relaxed by a learned potential and then loosely by DFT, which in a few left the potential's cell as it was.", "Without spin–orbit coupling, which lowers free atoms of Tl, Pb, Bi and Po, the cohesive energy is too high.", "A label such as Tl1 counts that element's sites, in the structure's order.", "The formation energy is relative to hcp Tl and trigonal Te.", "Without spin–orbit coupling, a narrow gap in r²SCAN+rVV10 of a compound of Sb, Te, Hg or Tl can be too wide as well as too narrow.", "With spin–orbit coupling a gap in r²SCAN+rVV10 is usually too narrow, so it needn't be nearer the real one than the gap without."], "caution": "Some of these results are doubtful; see the notes after them.", "structure": {"cell": {"a": 12.005, "b": 6.732, "c": 10.298, "beta": 123}, "sites": [["Tl", "4a", 0, 0.0127, 0], ["Tl", "4a", 0.0747, 0.4112, 0.7403], ["Te", "4a", 0.266, 0.2326, 0.5206], ["Te", "4a", 0.2852, 0.3537, 0.1375], ["Te", "4a", 0.3308, 0.0511, 0.8013]], "relaxed_in": "r²SCAN+rVV10", "before_relaxation": {"source": "a calculated one from the Materials Project", "space_group": "Cc", "cell": {"a": 12.097, "b": 6.817, "c": 10.457, "beta": 122.33}, "sites": [["Tl", "4a", 0, 0.005, 0], ["Tl", "4a", 0.0784, 0.4161, 0.7489], ["Te", "4a", 0.2714, 0.2302, 0.5261], ["Te", "4a", 0.2907, 0.3603, 0.1401], ["Te", "4a", 0.3293, 0.0441, 0.7971]]}}, "values": {"formation_energy_eV_per_atom": -0.18, "energy_above_hull_meV_per_atom": 43, "cohesive_energy_eV_per_atom": 2.62, "band_gap_eV": 0.51, "gap_is_direct": false, "least_direct_gap_eV": 0.86, "density_g_per_cm3": 7.53, "volume_Å3_per_atom": 34.9, "magnetic_order": "none", "formation_energy_with_spin_orbit_eV_per_atom": -0.132, "band_gap_with_spin_orbit_eV": 0.33, "least_direct_gap_with_spin_orbit_eV": 0.74, "dimensions_of_bonding": 3, "is_polar": true, "nearest_neighbours_Å": {"Te–Te": 2.83, "Tl–Te": 3.3}, "neighbours": {"Tl1": "7 Te at 3.30 to 3.71 Å and 1 Tl at 3.56 Å [1 more Te at 4.11 Å]", "Tl2": "8 Te at 3.44 to 3.83 Å and 1 Tl at 3.56 Å [1 more Te at 4.18 Å]", "Te1": "3 Te (1 at 2.83, 1 at 2.99 and 1 at 3.36 Å, the nearest two 94° apart) and 4 Tl at 3.39 to 3.79 Å", "Te2": "2 Te at 2.99 and 3.09 Å and 6 Tl at 3.30 to 3.71 Å", "Te3": "3 Te (1 at 2.83, 1 at 3.09 and 1 at 3.36 Å) and 5 Tl at 3.44 to 3.83 Å"}, "lowest_mixture_of_other_formulas": [{"formula": "TlTe", "space_group": "I4/mcm", "share_of_atoms": 0.8, "formation_energy_eV_per_atom": -0.276, "structure_is_from": "the Materials Project"}, {"formula": "Te", "share_of_atoms": 0.2}], "energy_above_that_mixture_meV_per_atom": 40}, "measured": ["Measured on Tl2Te3 (C2/c): band gap 0.7 eV.", "Measured on Tl2Te3 (C2/c): band gap 0.7 eV (single crystal, conductivity and Hall effect).", "Measured on Tl2Te3 (C2/c): band gap 0.68 eV.", "Measured: density 7.988 g/cm³ (monoclinic, X-ray density, X-ray diffraction).", "Measured on Tl2Te3 (C2/c): formation enthalpy -90.2 kJ/mol (at 298 K, by electromotive force measurements).", "Measured: volume 32.91 Å³/atom (diffraction)."], "notes_on_the_results": {"notes": ["DFT reaches this structure both by itself and after a learned potential has taken the relaxation's first steps. No distortion of lower symmetry was looked for, except any that an order of spins or orbitals brings, so the crystal may be unstable against one.", "With a gap as narrow as this crystal's, r²SCAN+rVV10 can put the wrong valley lowest, as it does in Ge.", "Through its 7 Te, Tl1 shares faces with 3 Tl, edges with 3 Tl, and corners with 13 Tl. Through its 8 Te, Tl2 shares faces with 3 Tl, edges with 7 Tl, and corners with 9 Tl.", "The crystal lies 43 meV per atom above another structure of this formula, one from the Materials Project in space group C2/c. That structure has a formation energy of −0.224 eV per atom and 33.3 Å³ per atom, and is listed with 10 atoms in its primitive cell. On its own mesh of k-points, that structure's gap is 0.8 eV in r²SCAN+rVV10 (a full calculation, which looks between those k-points, may find it up to 1 eV narrower, or closed). The Materials Project or the COD lists a sample in that space group.", "No moments survive from a start with parallel spins.", "The band gap is indirect, from a point near k = (0.42, 0, −0.56) to a point near k = (0, 0.44, 0). The least direct gap lies at a point near k = (0.15, 0.54, −0.01). Here k is in the reciprocal axes of the conventional cell."]}, "run_times": {"relaxation_and_ground_state": ["Our DFT code, r²SCAN+rVV10 single point, 3 runs (10 atoms): from 15 s (32 k-points) to 27 s (36 k-points, spin-polarised) on 4 vCPUs, summing to 60 s.", "Our DFT code, r²SCAN+rVV10 relaxation, 4 runs (10 atoms): from 24 s (36 k-points, 7 steps) to 61 s (63 k-points, 12 steps) on 4 vCPUs, summing to 2.6 min.", "Our DFT code, r²SCAN+rVV10 single point with band energies, 3 runs (10 atoms, 60 k-points): from 15 s (bands at 35 k-points) to 71 s (bands at 115 k-points) on 4 vCPUs, summing to 1.7 min.", "Our DFT code, r²SCAN+rVV10 single point with band energies (10 atoms, 60 k-points, bands at 56 k-points): 23 s on 16 vCPUs (Intel Xeon).", "Our DFT code, r²SCAN+rVV10+SOC single point with band energies (10 atoms, 32 k-points, bands at 15 k-points): 75 s on 4 vCPUs (Intel Xeon 6975P-C).", "Our DFT code, r²SCAN+rVV10+SOC single point with band energies (10 atoms, 32 k-points, with a search for the band edges over many further k-points): 4 s on one H100 GPU.", "Together these used 33 vCPU-minutes and 4 s of an H100."]}}